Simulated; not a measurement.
{"formula": "RbUTaS6", "space_group": "P312", "property": "refractive index and optical absorption", "method": {"name": "r²SCAN+rVV10 by independent particles, moved to HSE06's gap, without excitons, local fields, phonons or spin–orbit coupling", "program": "dft", "known_error": "In our tests on 54 crystals with direct gaps over 1.2 eV, it missed the refractive index measured below the gap by 3% on average, while Abbe numbers were about a quarter too high, and absorption near the edge was often only half the measured."}, "notes": ["The onsets share the error of HSE06's gap. In our three tests on gaps that end in an empty f level, HSE06 without spin–orbit coupling lay 0 to 1.1 eV above the measured optical gap.", "The remaining notes are on the crystal's structure and ground state.", "The gap in r²SCAN+rVV10 is typically 20 to 30% too narrow, by our tests.", "With spin–orbit coupling a gap in r²SCAN+rVV10 is usually too narrow, so it needn't be nearer the real one than the gap without."], "caution": "Some of these results are doubtful; see the notes after them.", "structure": {"cell": {"a": 6.466, "c": 7.308}, "sites": [["Rb", "1a", 0, 0, 0], ["U", "1d", "1/3", "2/3", 0.5], ["Ta", "1f", "2/3", "1/3", 0.5], ["S", "6l", 0.3853, 0.0119, 0.3019]], "relaxed_in": "r²SCAN+rVV10", "starting_structure": "a calculated one from the Alexandria database"}, "values": {"refractive_index_at_long_wavelengths": 2.61, "electronic_permittivity": 6.83, "refractive_index_at_589_nm": 3.29, "refractive_index_at_589_nm_by_polarisation": {"across c": 3.58, "along c": 2.62}, "birefringence_at_long_wavelengths": 0.408, "birefringence_at_589_nm": 0.968, "abbe_number": null, "onset_of_direct_absorption_at_1_per_μm_eV": 1.98, "onset_above_band_gap_eV": 0.16, "onset_of_direct_absorption_at_10_per_μm_eV": 2.35, "direct_absorption_at_589_nm_per_μm": 3.5, "efficiency_of_an_ideal_solar_cell_0.5_μm_thick_by_direct_absorption_percent": 20.9}, "ground_state": {"method": "r²SCAN+rVV10", "program": "dft", "energy_above_hull_meV_per_atom": 97, "magnetic_order": "none"}, "notes_on_the_results": {"notes": ["Every transition is moved up by 0.61 eV, which makes the least direct gap 1.88 eV, as in HSE06. The band gap in HSE06 is 1.82 eV, and without phonons nothing is absorbed between the two.", "The transition across r²SCAN+rVV10's least direct gap, at Γ, is forbidden or nearly so: its Kane energy 2|p|²/m is under 0.01 eV. The first transition at that point whose mean Kane energy is 1 eV or more lies 2.34 eV higher.", "The polarisations' onsets lie close together: their spread, from where one reaches 1 per μm to where all do, is 0.08 eV.", "Up to 9 eV, the mean ε₂, smoothed by 0.1 eV, has peaks of 11 at 2.7 eV, 4.9 at 6.1 eV, 4.9 at 6.9 eV and 5.0 at 8.7 eV.", "Light of 589 nm lies above the direct gap, so the index there is the real part of a complex one, which we haven't tested and which can change fast with the wavelength. The mean index rises by 0.8676 from 656 to 486 nm, for an Abbe number of 2.6, which doesn't count, since the crystal absorbs at or near those wavelengths.", "Sunlight (AM1.5G) offers 19.0 mA/cm² above the band gap of 1.82 eV, of which a film 500 nm thick on a mirror, with no reflection at its front, absorbs 15.0 by direct transitions. With only the radiative loss of a perfect absorber with that gap, a film's efficiency would be 20.9%.", "With an empty 5f shell, the real absorption can begin far under HSE06's gap. UO₃'s begins about 1 eV under it (Wei et al., Chem. Sci. 16, 6744, 2025), and uranyl salts absorb from 2.5 eV (Skrodzki et al., Sci. Rep. 8, 11629, 2018), though our HSE06 gives UO₂F₂ a gap of 5.0 eV. If p, d or f levels of uranium form a band edge, spin–orbit coupling mixes them, which can brighten a weak or forbidden transition, though not one that parity forbids. r²SCAN+rVV10 misplaces the f levels of uranium, so the transitions from or to them are unreliable.", "Spin–orbit coupling, which is left out, narrows the least direct gap by 0.26 eV, and may move the onsets by as much. The absorption at 589 nm could then be much stronger."]}, "run_times": {"this_property": ["HSE06 single point with band energies (9 atoms, 81 k-points, bands at 5 k-points): 1.9 min on 16 vCPUs (Intel Xeon).", "r²SCAN+rVV10 single point with independent-particle optics (9 atoms, 81 k-points, 100 bands, k·p interpolation between the k-points): 75 s on 4 vCPUs (Intel Xeon).", "r²SCAN+rVV10 single point with independent-particle optics (9 atoms, 81 k-points, 1 k-point for the optics, 32 empty bands): 50 s on 4 vCPUs (Intel Xeon).", "Together these used 40 vCPU-minutes."]}}